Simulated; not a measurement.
{"formula": "C14H20O3", "space_group": "P-1", "property": "electric field gradients and quadrupole couplings", "method": {"name": "r²SCAN+rVV10", "program": "dft", "known_error": "In our tests on 74 crystals, 83 quadrupole couplings of various elements lay typically 10% from the measured ones, and within 25% four times in five, though small ones can be far off."}, "notes": ["The gradients are for atoms at rest. Vzz is the tensor's principal value of largest size. A coupling is the size of eQVzz/h, for the isotope's tabulated quadrupole moment Q (Stone, IAEA, INDC(NDS)-0833, 2021). A site's number counts its element's sites in the structure's order.", "Our tests had no ²H. Where water or a CH₃, NH₃ or NH₄ group turns, a measured coupling is an average, and can be far smaller.", "The remaining notes are on the crystal's structure and ground state.", "In a crystal of molecules, the gap in r²SCAN+rVV10 was typically 35 to 45% narrower than by G₀W₀ in our tests."], "caution": "Some of these results are doubtful; see the notes after them.", "values": {"sites": {"C1": {"Vzz_1e21_V_per_m2": 0.59, "asymmetry": 0.65}, "C2": {"Vzz_1e21_V_per_m2": -0.77, "asymmetry": 0.86}, "C3": {"Vzz_1e21_V_per_m2": 5.54, "asymmetry": 0.13}, "C4": {"Vzz_1e21_V_per_m2": 0.179, "asymmetry": 0.69}, "C5": {"Vzz_1e21_V_per_m2": 2.89, "asymmetry": 0.93}, "C6": {"Vzz_1e21_V_per_m2": -0.82, "asymmetry": 0.81}, "C7": {"Vzz_1e21_V_per_m2": -0.6, "asymmetry": 0.95}, "C8": {"Vzz_1e21_V_per_m2": 3.95, "asymmetry": 0.15}, "C9": {"Vzz_1e21_V_per_m2": 3.88, "asymmetry": 0.09}, "C10": {"Vzz_1e21_V_per_m2": 0.53, "asymmetry": 0.83}, "C11": {"Vzz_1e21_V_per_m2": 0.69, "asymmetry": 1.0}, "C12": {"Vzz_1e21_V_per_m2": -1.52, "asymmetry": 0.93}, "C13": {"Vzz_1e21_V_per_m2": 3.42, "asymmetry": 0.44}, "C14": {"Vzz_1e21_V_per_m2": 1.01, "asymmetry": 0.75}, "H1": {"Vzz_1e21_V_per_m2": 2.79, "asymmetry": 0.03, "isotope": "2H", "quadrupole_coupling_size_MHz": 0.193, "highest_NQR_line_MHz": 0.146}, "H2": {"Vzz_1e21_V_per_m2": 2.75, "asymmetry": 0.03, "isotope": "2H", "quadrupole_coupling_size_MHz": 0.19, "highest_NQR_line_MHz": 0.144}, "H3": {"Vzz_1e21_V_per_m2": 2.83, "asymmetry": 0.01, "isotope": "2H", "quadrupole_coupling_size_MHz": 0.195, "highest_NQR_line_MHz": 0.147}, "H4": {"Vzz_1e21_V_per_m2": 2.55, "asymmetry": 0.02, "isotope": "2H", "quadrupole_coupling_size_MHz": 0.176, "highest_NQR_line_MHz": 0.133}, "H5": {"Vzz_1e21_V_per_m2": 2.79, "asymmetry": 0.01, "isotope": "2H", "quadrupole_coupling_size_MHz": 0.193, "highest_NQR_line_MHz": 0.145}, "H6": {"Vzz_1e21_V_per_m2": 2.43, "asymmetry": 0.03, "isotope": "2H", "quadrupole_coupling_size_MHz": 0.168, "highest_NQR_line_MHz": 0.127}, "H7": {"Vzz_1e21_V_per_m2": 2.64, "asymmetry": 0.03, "isotope": "2H", "quadrupole_coupling_size_MHz": 0.182, "highest_NQR_line_MHz": 0.138}, "H8": {"Vzz_1e21_V_per_m2": 2.69, "asymmetry": 0.07, "isotope": "2H", "quadrupole_coupling_size_MHz": 0.186, "highest_NQR_line_MHz": 0.143}, "H9": {"Vzz_1e21_V_per_m2": 2.73, "asymmetry": 0.01, "isotope": "2H", "quadrupole_coupling_size_MHz": 0.188, "highest_NQR_line_MHz": 0.142}, "H10": {"Vzz_1e21_V_per_m2": 2.72, "asymmetry": 0.07, "isotope": "2H", "quadrupole_coupling_size_MHz": 0.188, "highest_NQR_line_MHz": 0.144}, "H11": {"Vzz_1e21_V_per_m2": 2.71, "asymmetry": 0.03, "isotope": "2H", "quadrupole_coupling_size_MHz": 0.187, "highest_NQR_line_MHz": 0.142}, "H12": {"Vzz_1e21_V_per_m2": 2.81, "asymmetry": 0.03, "isotope": "2H", "quadrupole_coupling_size_MHz": 0.194, "highest_NQR_line_MHz": 0.147}, "H13": {"Vzz_1e21_V_per_m2": 2.79, "asymmetry": 0.03, "isotope": "2H", "quadrupole_coupling_size_MHz": 0.193, "highest_NQR_line_MHz": 0.146}, "H14": {"Vzz_1e21_V_per_m2": 2.78, "asymmetry": 0.01, "isotope": "2H", "quadrupole_coupling_size_MHz": 0.192, "highest_NQR_line_MHz": 0.145}, "H15": {"Vzz_1e21_V_per_m2": 2.56, "asymmetry": 0.06, "isotope": "2H", "quadrupole_coupling_size_MHz": 0.177, "highest_NQR_line_MHz": 0.135}, "H16": {"Vzz_1e21_V_per_m2": 2.59, "asymmetry": 0.07, "isotope": "2H", "quadrupole_coupling_size_MHz": 0.179, "highest_NQR_line_MHz": 0.137}, "H17": {"Vzz_1e21_V_per_m2": 2.99, "asymmetry": 0.07, "isotope": "2H", "quadrupole_coupling_size_MHz": 0.207, "highest_NQR_line_MHz": 0.159}, "H18": {"Vzz_1e21_V_per_m2": 2.78, "asymmetry": 0.02, "isotope": "2H", "quadrupole_coupling_size_MHz": 0.192, "highest_NQR_line_MHz": 0.145}, "H19": {"Vzz_1e21_V_per_m2": 2.81, "asymmetry": 0.03, "isotope": "2H", "quadrupole_coupling_size_MHz": 0.194, "highest_NQR_line_MHz": 0.147}, "H20": {"Vzz_1e21_V_per_m2": 2.82, "asymmetry": 0.02, "isotope": "2H", "quadrupole_coupling_size_MHz": 0.195, "highest_NQR_line_MHz": 0.147}, "O1": {"Vzz_1e21_V_per_m2": -18.1, "asymmetry": 0.91, "Vzz_axis": "at 90° to its shortest bond (to C)", "isotope": "17O", "quadrupole_coupling_size_MHz": 11.2, "highest_NQR_line_MHz": 3.0}, "O2": {"Vzz_1e21_V_per_m2": -17.7, "asymmetry": 0.94, "Vzz_axis": "at 90° to its shortest bond (to C)", "isotope": "17O", "quadrupole_coupling_size_MHz": 10.9, "highest_NQR_line_MHz": 2.92}, "O3": {"Vzz_1e21_V_per_m2": -18.5, "asymmetry": 0.45, "Vzz_axis": "at 90° to its shortest bond (to C)", "isotope": "17O", "quadrupole_coupling_size_MHz": 11.5, "highest_NQR_line_MHz": 3.32}}}, "structure": {"cell": {"a": 7.052, "b": 10.132, "c": 9.792, "alpha": 108.56, "beta": 106.35, "gamma": 102.72}, "sites": [["C", "2i", -0.0136, 0.0499, 0.2687], ["C", "2i", 0.0943, 0.4514, 0.6992], ["C", "2i", 0.0975, 0.6623, 0.3191], ["C", "2i", 0.2201, 0.1333, 0.3658], ["C", "2i", 0.2299, 0.3746, 0.6238], ["C", "2i", 0.2422, 0.5607, 0.864], ["C", "2i", 0.2602, 0.7241, 0.921], ["C", "2i", 0.2739, 0.14, 0.5308], ["C", "2i", 0.2782, 0.2934, 0.383], ["C", "2i", 0.3494, 0.0572, 0.2889], ["C", "2i", 0.3817, 0.2897, 0.0104], ["C", "2i", 0.4529, 0.4696, 0.733], ["C", "2i", 0.4567, 0.5704, 0.8613], ["C", "2i", 0.4846, 0.8017, 0.0467], ["H", "2i", 0.0514, 0.9552, 0.8496], ["H", "2i", 0.0567, 0.0631, 0.7385], ["H", "2i", 0.1097, 0.8954, 0.6808], ["H", "2i", 0.0375, 0.5109, 0.6295], ["H", "2i", 0.1412, 0.7471, 0.9671], ["H", "2i", 0.1964, 0.7403, 0.4419], ["H", "2i", 0.2155, 0.52, 0.9507], ["H", "2i", 0.2173, 0.0298, 0.5292], ["H", "2i", 0.246, 0.7588, 0.8244], ["H", "2i", 0.222, 0.2992, 0.2699], ["H", "2i", 0.3104, 0.9423, 0.2763], ["H", "2i", 0.2759, 0.2336, 0.0531], ["H", "2i", 0.3165, 0.0556, 0.1721], ["H", "2i", 0.2827, 0.3088, 0.9157], ["H", "2i", 0.4449, 0.1875, 0.5962], ["H", "2i", 0.4498, 0.3483, 0.4362], ["H", "2i", 0.4123, 0.5406, 0.2956], ["H", "2i", 0.4813, 0.7974, 0.156], ["H", "2i", 0.5183, 0.1136, 0.3557], ["H", "2i", 0.4512, 0.082, 0.9317], ["O", "2i", 0.1724, 0.2259, 0.6114], ["O", "2i", 0.1811, 0.3746, 0.4727], ["O", "2i", 0.1498, 0.6724, 0.2143]], "relaxed_in": "r²SCAN+rVV10", "starting_structure": "a measured one from the Crystallography Open Database"}, "ground_state": {"method": "r²SCAN+rVV10", "program": "dft", "energy_above_hull_meV_per_atom": 174, "magnetic_order": "none"}, "notes_on_the_results": {"notes": ["By Löwdin's projections, O1's p orbital along the axis of Vzz holds 1.88 electrons, and the two across it 1.43 each on average; O2's p orbital along the axis of Vzz holds 1.87 electrons, and the two across it 1.44 each on average; O3's p orbital along the axis of Vzz holds 1.85 electrons, and the two across it 1.42 each on average. These counts move charge from anions to cations, so they compare only between sites with like neighbours, and to about 0.03 electron. In our tests such counts followed large changes of a gradient, but not always those of about 10%.", "Where the asymmetry is near 1, Vzz's sign and axis say little.", "The remaining notes are on the crystal's structure and ground state.", "The crystal's relaxation moved far from the starting structure.", "Its volume ends 13% smaller and its cell's a ends 8% shorter than in the measured structure from which it began. The calculation leaves out thermal and zero-point expansion."]}, "run_times": {"this_property": ["r²SCAN+rVV10 single point with electric field gradients (74 atoms, 80 k-points): 27 s on 16 vCPUs (AMD EPYC).", "r²SCAN+rVV10 single point (74 atoms, 80 k-points): 41 s on 16 vCPUs (AMD EPYC).", "Together these used 18 vCPU-minutes."]}}